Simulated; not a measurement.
{"formula": "ZrAgAuIn", "space_group": "F-43m", "property": "Mössbauer parameters", "of": {"nucleus": "197Au"}, "method": {"name": "r²SCAN", "program": "dft", "known_error": "In our tests on ten salts, and no alloy, its splittings missed the measured ones by 0.4 mm/s on average, and by as much where they were small."}, "notes": ["The parameters are for atoms at rest. They are calculated with harder PAW data than usual. Velocities are for the γ ray of 77.3 keV.", "The line was fitted to shifts from −1.47 to +2.45 mm/s, so one outside that range may be further off.", "The values leave out spin–orbit coupling."], "structure": {"cell": {"a": 6.76}, "sites": [["Zr", "4a", 0, 0, 0], ["Ag", "4c", 0.25, 0.25, 0.25], ["Au", "4d", 0.75, 0.75, 0.75], ["In", "4b", 0.5, 0.5, 0.5]], "relaxed_in": "r²SCAN", "starting_structure": "a calculated one from the Open Quantum Materials Database"}, "values": {"sites": {"Au": {"isomer_shift_mm_per_s": null, "quadrupole_splitting_mm_per_s": 0}}}, "ground_state": {"method": "r²SCAN", "program": "dft", "energy_above_hull_meV_per_atom": 112, "magnetic_order": "none"}, "notes_on_the_results": {"notes": ["At Au the isomer shift comes out as +4.02 mm/s.", "By Löwdin's projections, Au's d orbitals hold 9.57 electrons. These counts move charge from anions to cations, so they compare only between sites with like neighbours, and to about 0.03 electron.", "The isomer shift is against a source in Pt, from the density at the nucleus by a straight line that is fitted to the measured shifts of 12 sites. It misses those by nearly a fifth of their range, so the shift isn't given as a value."]}, "run_times": {"this_property": ["r²SCAN single point with electric field gradients, 2 runs (4 atoms, 800 eV cutoff): 35 s (17×17×17 k-mesh) and 86 s (24×24×24 k-mesh) on 4 vCPUs (AMD EPYC).", "r²SCAN single point (4 atoms, 14×14×14 k-mesh): 13 s on 4 vCPUs (AMD EPYC).", "Together these used 8.9 vCPU-minutes."]}}